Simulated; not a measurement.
{"formula": "V6CoSn", "space_group": "Pm-3", "property": "magnetocrystalline anisotropy and orbital moments", "method": {"name": "r²SCAN with spin–orbit coupling, in the projected form, by second variation, summed by tetrahedra", "program": "dft", "known_error": "On 20 ferromagnetic metals in our tests, given their measured structures and orders, it had the measured easy direction for 16 and the anisotropy constant within a factor of two for 10, but another order can reverse its sign. r²SCAN has no unique form for spins that can tilt. On 60 random magnets with small cells, in the DFT code but with smearing, older PAW data and coarser k-meshes, the spin–orbit part in its multicollinear form, which we trust less, differed from the projected form's by a median of 21%, and had the other sign for 6. In the projected form, second variation came within 10% of self-consistent runs for 56 of the 58 of those that had both."}, "notes": ["The anisotropy is for 0 K, and includes the dipolar energy. We haven't tested the orbital moments against measurements.", "The remaining notes are on the crystal's structure and ground state.", "r²SCAN puts the magnetic metals Cr, Fe and Co too low in energy beside many of their compounds, so one that has been made can seem unstable, most of all where that element is among its competing phases.", "r²SCAN can give a metal moments that are too large, or that the real one lacks, and can choose the wrong order."], "caution": "The crystal's structure or ground state is in some doubt; see the notes after the results.", "structure": {"cell": {"a": 4.796}, "sites": [["V", "6f", 0.2343, 0, 0.5], ["Co", "1a", 0, 0, 0], ["Sn", "1b", 0.5, 0.5, 0.5]], "relaxed_in": "r²SCAN", "starting_structure": "a calculated one from the Open Quantum Materials Database"}, "values": {"anisotropy_constant_MJ_per_m3": 0.38, "anisotropy_energy_meV_per_magnetic_atom": 0.26, "easy_axis": "c", "hard_axis": "a", "direction_is_clear_of_the_k_point_error": true, "orbital_moments_μB": {"spins along c": {"V": -0.006, "Co": 0.056}, "spins along b": {"V": -0.007, "Co": 0.056}}}, "ground_state": {"method": "r²SCAN", "program": "dft", "energy_above_hull_meV_per_atom": 110, "magnetic_order": "antiferromagnetic"}, "notes_on_the_results": {"notes": ["In the calculated order, spins are opposed in 1/3 of the Co–Co pairs at 4.80 Å and in 2/3 at 6.78 Å. The real crystal's pattern can be another.", "Spin–orbit coupling is added to the collinear state by second variation. In r²SCAN the spin moments within atomic spheres are V ±0.37, ±0.29 and 0.00; Co ±1.37 μB. The magnetic atoms are taken to be those of Co.", "The easiest direction is c. Spins along b cost 0.259 meV per magnetic atom more, and along a, the hardest, 0.348. The barrier between the first two is K = 0.377 MJ/m³, to within about 0.014 from the k-points and how they are summed. The order has less symmetry than the crystal, and this is for the domain whose spins are reversed by the shortest step along c and kept by that along a.", "In meV per magnetic atom, the energy along b less that along c is made of +0.253 from spin–orbit coupling in second variation with smearing, +0.019 from removing the smearing and −0.012 from the dipolar fields between the atoms (without a sample's shape). Half the change in each element's spin–orbit energy is V +0.156, Co +0.102, Sn −0.004. That splits what two elements cause together equally between them, and would add up to the first part if second order were exact.", "Orbital moments are means over a site's atoms, projected on orthogonalised (Löwdin) atomic orbitals, in second variation, and positive where parallel to the atom's spin.", "The dipolar part is summed over the spin density of the run without spin–orbit coupling. It leaves out each atom's field on itself, taking an atom to be all the points that lie nearest to it.", "In its projected form, r²SCAN sees the spin density only along the direction that is being tested, so a tilt of the spins away from that direction has no exchange field.", "The finest k-mesh has 1,280 points. The directions' energies are summed on it by tetrahedra, which have no smearing but converge more slowly with the k-mesh. The density, the spin and orbital moments and the elements' shares have a Gaussian smearing of 0.1 eV. The PAW data and the cutoff, of 561 eV, are the defaults of the DFT code.", "The remaining notes are on the crystal's structure and ground state.", "In its magnetic order, a distortion strains the crystal by up to 0.5% and shifts atoms by up to 0.01 Å, which is averaged out in the structure that is given."]}, "run_times": {"this_property": ["r²SCAN single point (16 atoms, 160 k-points, spin-polarised): 2.2 min on 8 vCPUs (Intel Xeon).", "NumPy and SciPy, dipolar sum over the spin density: 15 s on 8 vCPUs (Intel Xeon).", "r²SCAN single point with force-theorem magnetic anisotropy, continued from the converged state (16 atoms, 160 k-points, 1,280-point k-mesh for the non-self-consistent bands, spin-polarised): 11 min on 8 vCPUs (Intel Xeon).", "Together these used 1.8 vCPU-hours."]}}